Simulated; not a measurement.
{"formula": "YZnPO", "space_group": "R-3m", "property": "point defect", "of": {"defect": "Li on Zn's site"}, "method": {"name": "DD-RSH-CAM supercell at one k-point, with the atoms held where r²SCAN left them after a search in PBEsol, and corrected for its size", "program": "VASP 6.6.1, with our DFT code for the band gap and the permittivities, and pydefect 0.10.1 for the correction", "known_error": "Four deep acceptors' levels were 0.4 to 1.2 eV deeper than measured."}, "notes": ["Charges from +1 to −1 were calculated, in a supercell of 56 atoms whose images lie 10.3 Å apart. There, at one mean-value k-point, away from Γ, VASP relaxed eight defect structures with PBEsol, and then, with r²SCAN, the best at each charge that the defect held. A relaxation stops, often at its first step in the second functional, once it is predicted to gain under 4 meV more in the first or 8 meV in the second, and that gain is counted. One that runs out of steps may have up to 50 meV left. The size correction (after Kumagai and Oba) uses a static permittivity of 16 to 21 by axis.", "Only the nearest neighbours are listed, so longer bonds may be left out.", "The remaining notes are on the crystal's structure and ground state.", "The gap in r²SCAN is typically 20 to 30% too narrow, by our tests."], "caution": "Some of these results are doubtful; see the notes after them.", "values": {"host_band_gap_eV": 2.28, "stable_charges": [0, -1], "transition_levels": [{"charges": "0/-1", "above_valence_band_eV": 0.02, "below_conduction_band_eV": 2.26, "kind": "shallow acceptor"}]}, "structure": {"cell": {"a": 3.875, "c": 30.299}, "sites": [["Y", "6c", 0, 0, 0.1203], ["Zn", "6c", 0, 0, 0.3037], ["P", "6c", 0, 0, 0.3877], ["O", "6c", 0, 0, 0.1945]], "relaxed_in": "r²SCAN", "starting_structure": "a calculated one from the Materials Project"}, "ground_state": {"method": "r²SCAN", "program": "our DFT code", "energy_above_hull_meV_per_atom": 0, "magnetic_order": "none"}, "notes_on_the_results": {"notes": ["VASP then ran DD-RSH-CAM on two of the defect's structures and on the perfect cell, with the atoms held. Those are the states that were stable in r²SCAN or might become so, and the hybrid hasn't tested any other charge. The valence-band top is the perfect cell's highest level, moved by r²SCAN's step from its k-point to the true top, and the gap of 2.3 eV is DD-RSH-CAM's by our DFT code. DD-RSH-CAM's share of exact exchange falls from 100% at short range to 13% at long range, which is the inverse of the crystal's electronic permittivity, and is half way between at 0.4 Å.", "As the Fermi level rises through the gap, the defect's charge goes from 0 to −1. (0/−1) is shallow: no deeper state of its hole was found, and a hydrogen-like model with a calculated band mass of 0.53 free-electron masses binds it by roughly 0.023 eV. No positive state was found to be stable in the gap.", "Counting from the valence-band top, the study from r²SCAN's energies, in HSE06's gap of 2.0 eV, has (0/−1) shallow, about 0.023 eV from the valence-band top by a hydrogen-like model.", "At a charge of −1, it has 4 P at 2.39 to 2.54 Å and 3 Zn at 2.77 Å, where Zn had 4 P at 2.36 to 2.54 Å and 3 Zn at 2.87 Å.", "In DD-RSH-CAM some of the charge is in a band at a charge of 0, so that state is left out.", "These further numbers aren't settled. A state at a charge of 0 isn't counted, since some of the charge is in a band. If it is counted, then by DD-RSH-CAM's own states, at 0 and −1, (0/−1) lies 0.23 eV above the valence-band top. The energy of so spread a hole depends on the cell. At its one k-point, the perfect crystal's highest filled level lies 0.23 eV below the valence-band top, and the hole gains up to 0.25 eV by exchange with itself.", "A shallow level's depth isn't the hybrid's own, since the model takes its mass and permittivity from the study in r²SCAN. In our tests on nine oxides of Zn, Cd or main-group metals, DD-RSH-CAM's gap was always wider than the measured one, by 0.7 eV on average. So this gap may be too wide, and levels may lie nearer one edge or both than is given.", "The remaining notes are on the crystal's structure and ground state.", "Learned potentials relaxed some other structures of this formula and put them higher, and DFT didn't calculate them, so one may still be lower."]}, "run_times": {"this_property": ["Our DFT code, r²SCAN DFPT permittivity and Born charges with their ground state (8 atoms, 121 k-points, further k-points of its own for the field's response): 18 s on 16 vCPUs (AMD EPYC).", "Our DFT code, RPA@r²SCAN dielectric matrix at one q-point with its ground state (8 atoms, 4 k-points, 1,179 empty bands, 150 eV screening cutoff): 8 s on 16 vCPUs (AMD EPYC).", "Our DFT code, DD-RSH-CAM single point (8 atoms, 100 k-points): 14 s on 16 vCPUs (AMD EPYC).", "Our DFT code, DD-RSH-CAM's screened stand-in single point with band energies (8 atoms, 100 k-points, bands at 2 k-points): 52 s on 16 vCPUs (AMD EPYC).", "Our DFT code, r²SCAN single point (8 atoms, 100 k-points): 6 s on 4 vCPUs (AMD EPYC).", "Our DFT code, HSE06 single point with band energies (8 atoms, 100 k-points, bands at 2 k-points): 32 s on 16 vCPUs (AMD EPYC).", "Our DFT code, r²SCAN single point with band energies (8 atoms, 169 k-points, bands at 4 k-points): 7 s on 4 vCPUs (AMD EPYC).", "Our DFT code, r²SCAN DFPT Γ-point phonons, permittivity and Born charges with their ground state (8 atoms, 121 k-points, further k-points of its own for the field's response): 25 s on 16 vCPUs (AMD EPYC).", "pydefect, finite-size charge corrections, 8 runs: 2 to 3 s each on 4 vCPUs (AMD EPYC), summing to 23 s.", "Its runs, timed or not, include those on the perfect crystal, and the semilocal search for the defect's structures."]}}